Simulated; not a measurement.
{"case": "O as an interstitial at the interface of C49-TiSi₂(010) on Si(001)", "method": "The results below are calculated by density functional theory, and not measured. Each follows the name of its functional. The learned potential PET-MAD relaxed 293 starting structures. From its lowest, the roomiest holes and displacements of the best, r²SCAN in our DFT code (PAW, 500 eV, Gaussian smearing of 0.1 eV) relaxed 35 to 0.02 eV/Å on a shifted 3×3 k-mesh, and gave the listed sites' values on 6×6. The slab has a dipole correction. Its two ends are held, at the distance that PET-MAD's relaxation or else the clean cell gave, unless r²SCAN's stress across it was over 0.3 GPa and so reset that. HSE06, also in our DFT code, ran on the whole cell at r²SCAN's structures. Its value is its difference from r²SCAN on 4×4, added to r²SCAN's. Taking that on 3×3 instead moves the energies and shifts that are given by up to 0.03 eV. For 3 of HSE06's sites our DFT code warned that a state with a gap or unpaired electrons might lie lower, which wasn't pursued. Band edges are the bulk crystal's in the same functional, placed in the cell by the potential at its atoms. For the lower density, only each region's lowest site, and any undistorted rival of a distorted one, were relaxed again by r²SCAN in a wider cell, with spin where they had it and values on 3×3. The meshes leave a change of under about 0.03 eV between the densities unresolved. A site has spin only where a moment is given. Nothing has spin–orbit coupling.", "check_against_measurements": "This method failed its check against measurements: r²SCAN missed 14 segregation and partition energies at silicides and germanides by 0.46 eV (root mean square), against 0.28 eV for guessing zero, though nearly all of those rest on one study each and about half weren't at equilibrium. Its shifts at the lowest site missed 22 measured changes in the effective barrier, mostly at unknown densities of dopant, by 0.26 eV, against 0.29 eV for guessing no change, and had the right sign for only 11 of the 15 that were 0.1 eV or more. No measurement tested the segregation energy from the semiconductor's interior, which site is lowest, the barriers themselves, or any value in HSE06 or at the lower density.", "numerical_checks": "In 24 cases at contacts, r²SCAN single points in VASP came within 0.08 eV of our DFT code's for one segregation energy each and any shift, and a finer k-mesh moved those by up to 0.04 eV. A longer search found no lower site for that energy but for a form of Se in Si that only a dense sheet can take. A slab thinner by a fifth moved four dopants' energies at one contact by up to 0.07 eV from the semiconductor's interior and 0.13 eV from the metal's.", "limits": "This is one ordered interface at 0 K, with one dopant atom in each cell. It has no steps, dislocations, vacancies, clusters or second phases, which can dominate a real sample, and nothing tests whether so much of the dopant would dissolve.", "interface": "Calculated figures here are r²SCAN's, unless another method is named. C49-TiSi₂ (space group Cmcm, with a = 3.53, b = 13.52 and c = 3.57 Å before straining) is laid with its (010) face on Si(001), and its [0 0 1] direction along the semiconductor's [1 3 0]. The semiconductor has r²SCAN's own lattice, and the contact is strained to fit it, by −3.4% along that direction and −2.4% across it. That leaves it under a mean compression of 8.3 GPa, which a relaxed film lacks. That stress raises a dopant's energy inside the contact by about 0.26 eV for each 5 Å³ that it adds, and does the opposite for one that shrinks the crystal. This orientation was picked because it fits a small cell, and needn't be the one in which a real film grows. The Si ends in a plane of 4 Si, with 1 bond between those atoms. The next plane has 5 Si, and the one over it 5 Ti. The bonds from the semiconductor to the contact, up to 1.2 times the sum of the covalent radii, are 6 Si–Si of 2.36 to 2.56 Å and 4 Si–Ti of 2.67 to 2.79 Å. The slab has 29 Å of the semiconductor under 17 Å of the contact. The contact's far face is held on the strained crystal's sites, and is bare. Hydrogen closes every bond of the semiconductor's far face. The learned potential PET-MAD searched over where each crystal ends and how the two lie, with single atoms of Ti and Si added or removed, and r²SCAN relaxed 10 of its lowest structures. The lowest of those was taken. Short anneals with that potential then found no lower arrangement of the same atoms, and in r²SCAN another is only 0.10 eV higher. The search may have missed a lower structure, and kept only abrupt ones, so any mixing or further reaction of the two crystals is left out. The structure wasn't compared with a measured one.", "definitions": "The segregation energy is that of the cell with O on the lowest site found at the interface, less that with it on the lowest found in one side's interior, both as an interstitial. It is negative where the dopant prefers the interface, which reaches from about 2.9 Å under the boundary to 4.7 Å over it. The boundary is the height at which Si, below, meets C49-TiSi₂. The energies in sites count from that lowest site at the interface. Every cell is neutral and has one dopant, so in an interior too the dopants form a sheet. Its carriers can pass to the other side, 1 to 2 nm away, so that reference isn't a bulk crystal's at a set Fermi level. The shift is the doped cell's barrier for electrons less the clean cell's, from the electrostatic potential at the deep atoms of each side, so that it includes any band bending in the first 1 to 2 nm. The barrier for holes changes by as much the other way. A barrier lies between the Fermi level and a band edge of bulk Si, and is negative where the Fermi level is in that band. O was also tried in place of Si or Ti, with DFT only where the potential put that near the lowest. Sites that replace different atoms are compared at the chemical potentials that the crystals Si and TiSi₂ set.", "warnings": ["Some of these results are doubtful; see the notes after them."], "dopant_density_in_1e14_per_cm2": 1.69, "segregation_energy_eV": {"from the interior of Si": {"r2SCAN": -0.92, "HSE06": -0.84}, "from the interior of C49-TiSi₂": {"r2SCAN": -3.28, "HSE06": -3.28}}, "electron_barrier_shift_eV": {"r2SCAN": 0.16, "HSE06": 0.25}, "lowest_site_at_the_interface": {"relaxed_in": "r2SCAN", "place": "the interface", "sort": "as an interstitial", "height_over_the_boundary_A": -0.6, "neighbours": "2 Si at 1.70 Å and 1 Ti at 2.31 Å"}, "partition_energy_eV": {"inside C49-TiSi₂ less inside Si": {"r2SCAN": 2.36, "HSE06": 2.45}}, "barriers_eV": {"r2SCAN": {"clean": {"for electrons": 0.4, "for holes": 0.38}, "doped": {"for electrons": 0.56, "for holes": 0.22}}, "HSE06": {"clean": {"for electrons": 0.53, "for holes": 0.62}, "doped": {"for electrons": 0.78, "for holes": 0.37}}}, "at_a_lower_density_in_r2SCAN": {"dopant_density_in_1e14_per_cm2": 0.84, "segregation_energy_eV": {"from the interior of Si": -0.81, "from the interior of C49-TiSi₂": -3.25}, "electron_barrier_shift_eV": 0.06, "neighbours_at_the_interface": "2 Si at 1.70 Å and 1 Ti at 2.29 Å"}, "over_all_sorts_of_site_in_r2SCAN": {"lowest_sort": {"at the interface": "as an interstitial", "inside Si": "as an interstitial", "inside C49-TiSi₂": "in place of Si"}, "segregation_energy_eV": {"from the interior of Si": -0.92, "from the interior of C49-TiSi₂": -2.35}, "electron_barrier_shift_eV": 0.16}, "sites": [{"relaxed_in": "r2SCAN", "place": "the interior of Si", "sort": "as an interstitial", "height_over_the_boundary_A": -15.5, "neighbours": "2 Si at 1.62 to 1.63 Å", "counts_as_the_interface": false, "energy_eV": {"r2SCAN": 0.93}}, {"relaxed_in": "r2SCAN", "place": "the interior of Si", "sort": "as an interstitial", "height_over_the_boundary_A": -13.3, "neighbours": "2 Si at 1.62 to 1.63 Å", "counts_as_the_interface": false, "energy_eV": {"r2SCAN": 0.92, "HSE06": 0.84}}, {"relaxed_in": "r2SCAN", "place": "the interface", "sort": "as an interstitial", "height_over_the_boundary_A": -1.0, "neighbours": "3 Si at 1.72 to 1.88 Å", "largest_move_of_another_atom_A": 0.6, "counts_as_the_interface": true, "energy_eV": {"r2SCAN": 0.34}, "electron_barrier_shift_eV": {"r2SCAN": -0.06}}, {"relaxed_in": "r2SCAN", "place": "the interface", "sort": "as an interstitial", "height_over_the_boundary_A": -0.6, "neighbours": "2 Si at 1.70 Å and 1 Ti at 2.31 Å", "counts_as_the_interface": true, "energy_eV": {"r2SCAN": 0.0, "HSE06": 0.0}, "electron_barrier_shift_eV": {"r2SCAN": 0.16, "HSE06": 0.25}}, {"relaxed_in": "r2SCAN", "place": "the first atomic layer of C49-TiSi₂", "sort": "in place of Si", "height_over_the_boundary_A": 0.7, "neighbours": "1 Si at 1.67 Å and 2 Ti at 2.14 to 2.24 Å", "replaces_atom": 82, "moved_off_that_site_A": 0.7, "counts_as_the_interface": true, "energy_eV": {"r2SCAN": 0.06}, "electron_barrier_shift_eV": {"r2SCAN": 0.04}}, {"relaxed_in": "r2SCAN", "place": "the interface", "sort": "as an interstitial", "height_over_the_boundary_A": 0.8, "neighbours": "1 Si at 1.68 Å and 2 Ti at 2.02 to 2.13 Å", "largest_move_of_another_atom_A": 0.9, "counts_as_the_interface": true, "energy_eV": {"r2SCAN": 0.28}, "electron_barrier_shift_eV": {"r2SCAN": 0.05}}, {"relaxed_in": "r2SCAN", "place": "the interface", "sort": "as an interstitial", "height_over_the_boundary_A": 0.9, "neighbours": "1 Si at 1.67 Å and 2 Ti at 2.17 to 2.23 Å", "largest_move_of_another_atom_A": 1.5, "counts_as_the_interface": true, "energy_eV": {"r2SCAN": 0.31}, "electron_barrier_shift_eV": {"r2SCAN": -0.07}}, {"relaxed_in": "r2SCAN", "place": "the interior of C49-TiSi₂", "sort": "in place of Si", "height_over_the_boundary_A": 8.0, "neighbours": "1 Si at 1.74 Å and 2 Ti at 2.05 to 2.07 Å", "replaces_atom": 132, "moved_off_that_site_A": 0.7, "counts_as_the_interface": false, "energy_eV": {"r2SCAN": 2.35}}, {"relaxed_in": "r2SCAN", "place": "the interior of C49-TiSi₂", "sort": "as an interstitial", "height_over_the_boundary_A": 9.2, "neighbours": "2 Si at 1.70 to 1.80 Å and 2 Ti at 2.03 to 2.04 Å", "counts_as_the_interface": false, "energy_eV": {"r2SCAN": 3.28, "HSE06": 3.28}}, {"relaxed_in": "r2SCAN", "place": "the interior of C49-TiSi₂", "sort": "as an interstitial", "height_over_the_boundary_A": 12.0, "neighbours": "2 Si at 1.69 to 1.85 Å and 2 Ti at 2.03 Å", "counts_as_the_interface": false, "energy_eV": {"r2SCAN": 3.29}}], "change_in_an_electrons_potential_energy": {"about": "In r²SCAN, with the dopant on that lowest site: the median over the other atoms in slices of 4 Å, against the deep atoms of Si.", "height_over_the_boundary_A": [-29, -26, -23, -19, -14, -10, -6, -2, 2, 7, 10, 14, 17], "eV": [0.0, 0.0, 0.0, 0.0, 0.0, 0.0, -0.01, -0.02, -0.05, -0.14, -0.15, -0.17, -0.17]}, "structures": {"about": "Cartesian positions in Å, both relaxed in r²SCAN. The doped one has the lowest site at the interface, and began from PET-MAD's relaxed structure. Atoms count from 1.", "cell": [[7.6993, 0.0, 0.0], [0.0, 7.6993, 0.0], [0.0, 0.0, 61.1547]], "boundary_z": 37.22, "held_atoms": [1, 2, 9, 10, 17, 18, 25, 26, 33, 34, 35, 36, 37, 38, 39, 40, 141, 143, 144, 149, 151, 152, 157, 159, 160, 165, 167, 168, 173, 175, 176], "clean": ["Si 3.557 3.854 7.873", "Si 3.905 5.779 9.159", "Si 5.825 1.930 10.520", "Si 5.788 3.855 11.880", "Si 0.014 0.005 13.240", "Si 0.016 1.930 14.601", "Si 1.941 5.780 15.962", "Si 1.941 0.005 17.323", "Si 3.558 0.004 7.873", "Si 3.905 1.929 9.159", "Si 5.825 5.779 10.520", "Si 5.788 0.005 11.880", "Si 0.014 3.855 13.240", "Si 0.016 5.780 14.601", "Si 1.941 1.930 15.962", "Si 1.941 3.856 17.323", "Si 7.406 3.855 7.877", "Si 0.056 5.780 9.162", "Si 1.976 1.930 10.520", "Si 1.939 3.855 11.880", "Si 3.864 0.005 13.241", "Si 3.866 1.930 14.602", "Si 5.791 5.780 15.963", "Si 5.791 0.006 17.325", "Si 7.405 0.005 7.877", "Si 0.055 1.930 9.162", "Si 1.977 5.780 10.520", "Si 1.939 0.005 11.880", "Si 3.864 3.855 13.241", "Si 3.866 5.780 14.602", "Si 5.791 1.930 15.963", "Si 5.791 3.855 17.325", "H 2.084 3.853 7.670", "H 4.124 3.854 6.500", "H 2.085 0.004 7.669", "H 4.125 0.004 6.500", "H 0.270 3.855 6.503", "H 5.932 3.857 7.678", "H 5.931 0.006 7.679", "H 0.269 0.005 6.503", "Si 3.865 3.856 18.685", "Si 3.865 5.781 20.047", "Si 5.790 1.931 21.404", "Si 5.790 3.855 22.765", "Si 0.012 0.007 24.131", "Si 0.013 1.932 25.493", "Si 1.941 5.781 26.832", "Si 1.935 7.697 28.195", "Si 3.852 3.857 29.578", "Si 3.865 0.006 18.685", "Si 3.864 1.931 20.046", "Si 5.791 5.781 21.406", "Si 5.791 0.008 22.765", "Si 0.011 3.855 24.130", "Si 0.007 5.780 25.491", "Si 1.941 1.932 26.847", "Si 1.947 3.865 28.195", "Si 3.840 0.003 29.572", "Si 0.017 3.856 18.685", "Si 0.017 5.780 20.047", "Si 1.941 1.931 21.411", "Si 1.941 3.857 22.774", "Si 3.871 0.007 24.130", "Si 3.869 1.931 25.493", "Si 5.791 5.781 26.871", "Si 5.788 0.012 28.233", "Si 0.042 3.861 29.572", "Si 0.017 0.006 18.685", "Si 0.018 1.931 20.046", "Si 1.941 5.781 21.410", "Si 1.941 0.006 22.774", "Si 3.869 3.856 24.131", "Si 3.875 5.782 25.491", "Si 5.791 1.931 26.862", "Si 5.794 3.851 28.233", "Si 0.031 0.006 29.578", "Si 3.858 5.783 30.941", "Si 5.791 1.932 32.186", "Si 5.746 3.801 33.576", "Si 7.690 7.697 35.047", "Si 0.005 1.911 36.420", "Si 3.450 6.584 38.231", "Si 3.818 1.926 30.931", "Si 5.791 5.782 32.290", "Si 5.836 0.063 33.577", "Si 7.598 3.819 35.003", "Si 7.041 5.776 36.259", "Si 1.941 1.935 37.767", "Si 0.025 5.780 30.941", "Si 1.941 1.932 32.390", "Si 1.907 3.900 33.739", "Si 3.984 0.047 35.004", "Si 3.878 1.955 36.421", "Si 6.501 0.504 38.177", "Si 0.065 1.937 30.931", "Si 1.941 5.782 32.319", "Si 1.975 7.664 33.739", "Si 3.892 3.867 35.048", "Si 4.540 5.789 36.260", "Si 5.080 3.367 38.178", "Ti 1.166 7.320 38.961", "Ti 6.557 0.385 42.940", "Si 1.170 7.319 43.556", "Si 7.329 6.559 40.881", "Si 0.401 1.165 40.927", "Ti 4.208 1.212 38.957", "Ti 1.941 1.936 42.971", "Si 4.256 1.167 43.559", "Si 2.696 0.401 40.921", "Si 3.481 2.706 40.927", "Ti 2.716 4.250 38.961", "Ti 0.389 5.016 42.934", "Si 2.711 4.252 43.556", "Si 1.185 3.470 40.921", "Si 1.941 5.785 40.912", "Ti 7.373 2.658 38.957", "Ti 5.024 3.486 42.940", "Si 7.325 2.704 43.559", "Si 5.790 1.936 40.916", "Si 6.557 4.242 40.883", "Ti 5.791 5.785 38.748", "Ti 3.493 6.555 42.934", "Si 5.790 5.785 43.573", "Si 4.252 5.012 40.881", "Si 5.024 7.328 40.883", "Si 0.433 4.986 38.231", "Ti 2.710 0.396 45.803", "Si 0.400 1.162 45.160", "Ti 5.790 1.936 45.805", "Si 3.481 2.709 45.160", "Ti 4.252 5.016 45.806", "Si 1.941 5.785 45.165", "Ti 1.171 3.476 45.803", "Si 6.561 4.243 45.169", "Ti 7.329 6.555 45.806", "Si 5.020 7.327 45.169", "Ti 0.401 1.166 49.816", "Si 2.710 0.396 50.507", "Si 1.171 7.326 47.814", "Si 1.941 1.936 47.817", "Ti 4.250 1.166 52.649", "Si 1.941 1.936 52.151", "Si 2.711 0.397 54.654", "Si 3.480 2.706 54.655", "Ti 3.481 2.706 49.816", "Si 5.790 1.936 50.507", "Si 4.251 1.166 47.815", "Si 5.020 3.476 47.819", "Ti 7.330 2.706 52.649", "Si 5.020 3.476 52.151", "Si 5.790 1.936 54.654", "Si 6.560 4.246 54.655", "Ti 1.941 5.786 49.816", "Si 4.250 5.016 50.507", "Si 2.710 4.246 47.814", "Si 3.480 6.557 47.819", "Ti 5.790 5.786 52.649", "Si 3.481 6.556 52.150", "Si 4.250 5.016 54.654", "Si 5.020 7.326 54.655", "Ti 6.560 4.246 49.818", "Si 1.171 3.476 50.507", "Si 7.330 2.706 47.815", "Si 0.401 5.015 47.819", "Ti 2.710 4.246 52.649", "Si 0.401 5.016 52.150", "Si 1.171 3.476 54.654", "Si 1.941 5.786 54.655", "Ti 5.021 7.326 49.818", "Si 7.330 6.556 50.507", "Si 5.790 5.786 47.816", "Si 6.561 0.396 47.819", "Ti 1.171 7.326 52.649", "Si 6.560 0.396 52.151", "Si 7.330 6.556 54.654", "Si 0.401 1.166 54.655"], "doped": ["Si 3.557 3.854 7.710", "Si 3.905 5.779 8.996", "Si 5.824 1.930 10.356", "Si 5.788 3.855 11.715", "Si 0.014 0.006 13.074", "Si 0.016 1.930 14.434", "Si 1.941 5.780 15.794", "Si 1.941 0.006 17.154", "Si 3.558 0.004 7.710", "Si 3.905 1.929 8.996", "Si 5.825 5.780 10.356", "Si 5.788 0.005 11.715", "Si 0.014 3.855 13.074", "Si 0.016 5.780 14.434", "Si 1.941 1.931 15.794", "Si 1.941 3.856 17.154", "Si 7.406 3.855 7.715", "Si 0.056 5.780 8.999", "Si 1.976 1.930 10.355", "Si 1.939 3.855 11.714", "Si 3.864 0.006 13.075", "Si 3.866 1.931 14.435", "Si 5.791 5.780 15.794", "Si 5.791 0.006 17.155", "Si 7.405 0.005 7.715", "Si 0.055 1.930 8.999", "Si 1.977 5.780 10.356", "Si 1.939 0.006 11.715", "Si 3.864 3.855 13.075", "Si 3.866 5.780 14.434", "Si 5.791 1.931 15.795", "Si 5.791 3.856 17.155", "H 2.084 3.853 7.507", "H 4.124 3.854 6.337", "H 2.085 0.004 7.506", "H 4.125 0.004 6.338", "H 0.270 3.855 6.341", "H 5.932 3.857 7.515", "H 5.931 0.006 7.516", "H 0.269 0.005 6.340", "Si 3.865 3.856 18.515", "Si 3.865 5.781 19.876", "Si 5.790 1.932 21.233", "Si 5.789 3.854 22.594", "Si 0.015 0.008 23.957", "Si 0.015 1.932 25.321", "Si 1.940 5.782 26.664", "Si 1.930 7.697 28.031", "Si 3.866 3.858 29.405", "Si 3.865 0.006 18.515", "Si 3.865 1.931 19.874", "Si 5.790 5.781 21.236", "Si 5.791 0.009 22.594", "Si 0.013 3.853 23.955", "Si 0.012 5.779 25.312", "Si 1.940 1.932 26.681", "Si 1.950 3.867 28.031", "Si 3.851 -0.012 29.389", "Si 0.016 3.857 18.515", "Si 0.016 5.781 19.876", "Si 1.941 1.932 21.235", "Si 1.940 3.855 22.597", "Si 3.868 0.010 23.955", "Si 3.866 1.932 25.321", "Si 5.790 5.782 26.677", "Si 5.787 0.003 28.043", "Si 0.029 3.876 29.389", "Si 0.016 0.006 18.515", "Si 0.016 1.932 19.874", "Si 1.941 5.781 21.237", "Si 1.941 0.008 22.597", "Si 3.866 3.856 23.957", "Si 3.868 5.784 25.312", "Si 5.790 1.932 26.685", "Si 5.792 3.861 28.042", "Si 0.014 0.007 29.405", "Si 3.864 5.779 30.778", "Si 5.789 1.932 32.054", "Si 5.715 3.806 33.453", "Si 7.765 7.681 34.885", "Si 0.006 1.853 36.344", "Si 3.370 6.534 38.123", "Si 3.848 1.912 30.736", "Si 5.789 5.782 32.147", "Si 5.863 0.058 33.453", "Si 7.633 3.693 34.784", "Si 7.411 5.650 36.032", "Si 1.940 1.936 37.705", "Si 0.015 5.784 30.778", "Si 1.940 1.933 32.122", "Si 1.903 3.845 33.502", "Si 3.944 0.173 34.783", "Si 3.875 2.011 36.346", "Si 6.518 0.521 38.224", "Si 0.031 1.953 30.736", "Si 1.940 5.781 32.147", "Si 1.977 7.719 33.499", "Si 3.814 3.882 34.888", "Si 4.166 5.916 36.032", "Si 5.061 3.354 38.233", "Ti 1.143 7.335 38.965", "Ti 6.554 0.395 42.946", "Si 1.165 7.323 43.553", "Si 7.317 6.555 40.889", "Si 0.397 1.175 40.916", "Ti 4.180 1.165 38.917", "Ti 1.940 1.937 42.974", "Si 4.253 1.169 43.556", "Si 2.692 0.400 40.917", "Si 3.482 2.699 40.915", "Ti 2.736 4.237 38.965", "Ti 0.396 5.014 42.953", "Si 2.714 4.249 43.553", "Si 1.187 3.473 40.917", "Si 1.939 5.786 40.909", "Ti 7.399 2.708 38.919", "Ti 5.024 3.478 42.946", "Si 7.325 2.704 43.556", "Si 5.789 1.937 40.889", "Si 6.564 4.250 40.887", "Ti 5.789 5.787 38.835", "Ti 3.483 6.559 42.953", "Si 5.789 5.786 43.559", "Si 4.261 5.018 40.889", "Si 5.014 7.323 40.887", "Si 0.508 5.039 38.124", "Ti 2.710 0.397 45.806", "Si 0.398 1.164 45.162", "Ti 5.789 1.936 45.809", "Si 3.481 2.708 45.162", "Ti 4.250 5.016 45.805", "Si 1.939 5.786 45.160", "Ti 1.169 3.476 45.806", "Si 6.559 4.245 45.164", "Ti 7.329 6.556 45.805", "Si 5.019 7.327 45.164", "Ti 0.400 1.166 49.818", "Si 2.710 0.396 50.503", "Si 1.170 7.326 47.813", "Si 1.940 1.936 47.816", "Ti 4.250 1.166 52.649", "Si 1.940 1.936 52.145", "Si 2.711 0.397 54.654", "Si 3.480 2.706 54.655", "Ti 3.480 2.707 49.818", "Si 5.790 1.936 50.504", "Si 4.250 1.167 47.815", "Si 5.020 3.476 47.817", "Ti 7.330 2.706 52.649", "Si 5.020 3.476 52.146", "Si 5.790 1.936 54.654", "Si 6.560 4.246 54.655", "Ti 1.940 5.786 49.817", "Si 4.250 5.016 50.503", "Si 2.710 4.246 47.813", "Si 3.479 6.557 47.816", "Ti 5.790 5.786 52.649", "Si 3.480 6.555 52.145", "Si 4.250 5.016 54.654", "Si 5.020 7.326 54.655", "Ti 6.559 4.246 49.818", "Si 1.170 3.476 50.503", "Si 7.329 2.706 47.815", "Si 0.400 5.015 47.816", "Ti 2.710 4.246 52.649", "Si 0.401 5.016 52.145", "Si 1.171 3.476 54.654", "Si 1.941 5.786 54.655", "Ti 5.020 7.325 49.818", "Si 7.330 6.556 50.503", "Si 5.789 5.786 47.814", "Si 6.559 0.396 47.817", "Ti 1.171 7.326 52.649", "Si 6.560 0.396 52.146", "Si 7.330 6.556 54.654", "Si 0.401 1.166 54.655", "O 5.788 5.785 36.526"]}, "notes_on_the_results": {"warnings": ["In r²SCAN the fit leaves C49-TiSi₂ under a mean pressure of 8.3 GPa, which can move a misfitting dopant's energy there by tenths of an eV from a relaxed film's.", "Inside C49-TiSi₂, r²SCAN puts O 0.93 eV lower in place of Si, so the main value from there isn't counted from its lowest site."]}, "run_times": ["r²SCAN relaxation in our DFT code, 53 runs (176 to 353 atoms): 179 to 1,183 s each on 16 vCPUs (AMD EPYC, Intel Xeon).", "search of the dopant's sites with the learned potential PET-MAD (176 atoms): 656 s on 16 vCPUs (Intel Xeon).", "r²SCAN single point in our DFT code, 23 runs (2 to 352 atoms): 3 to 765 s each on 16 vCPUs (AMD EPYC, Intel Xeon).", "HSE06 single point in our DFT code, 4 runs (176 to 177 atoms): 593 to 784 s each on 60 vCPUs (AMD EPYC, Intel Xeon).", "HSE06 single point in our DFT code, 4 runs (176 to 177 atoms): 290 to 357 s each on 32 vCPUs (AMD EPYC).", "r²SCAN single point in our DFT code, 3 runs (353 atoms): 355 to 359 s each on 32 vCPUs (AMD EPYC).", "r²SCAN band edges of a bulk crystal in our DFT code, 2 runs (2 atoms): 5 s each on 16 vCPUs (AMD EPYC).", "HSE06 band edges of a bulk crystal in our DFT code (2 atoms): 7 s on 16 vCPUs (AMD EPYC)."]}